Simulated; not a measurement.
{"formula": "BaBi2Al2O7", "space_group": "R32", "property": "relaxed structure and formation energy", "method": {"name": "r²SCAN", "program": "dft", "known_error": "On oxides and halides in our tests, it missed measured formation enthalpies by 0.07 eV per atom and volumes by 1% on average. Its competing phases and elements may have used one too. Put on one zero, their energies agreed within 0.13 meV per atom in nine of ten, but about one magnetic run in fifty ended in another state."}, "notes": ["A learned potential took the relaxation's first steps, and DFT finished it. No distortion of lower symmetry was looked for, except any that an order of spins or orbitals brings, so the crystal may be unstable against one.", "The values with spin–orbit coupling rest on a further run, with no atom moved. All the others leave it out. In our tests on four compounds of Pb, formation energies lay 0.12 eV per atom below measured enthalpies on average without the coupling, and 0.03 below with it.", "The hull is built from a list of measured and predicted phases of these elements, in the same method. Most of those were relaxed by a learned potential and then loosely by DFT, which in a few left the potential's cell as it was.", "Without spin–orbit coupling, which lowers free atoms of Tl, Pb, Bi and Po, the cohesive energy is too high.", "A label such as O1 counts that element's sites, in the structure's order.", "The formation energy is relative to bcc Ba, rhombohedral Bi, fcc Al and O₂ molecules.", "Our list of phases has no other structure of this formula, so none was compared.", "With spin–orbit coupling a gap in r²SCAN is usually too narrow, so it needn't be nearer the real one than the gap without."], "structure": {"cell": {"a": 5.523, "c": 24.166}, "sites": [["Ba", "3a", 0, 0, 0], ["Bi", "6c", 0, 0, 0.2168], ["Al", "6c", 0, 0, 0.4281], ["O", "3b", 0, 0, 0.5], ["O", "18f", 0.0088, 0.3967, 0.0703]], "relaxed_in": "r²SCAN", "before_relaxation": {"source": "a calculated one from the Open Quantum Materials Database", "space_group": "R32", "cell": {"a": 5.491, "c": 23.863}, "sites": [["Ba", "3a", 0, 0, 0], ["Bi", "6c", 0, 0, 0.2152], ["Al", "6c", 0, 0, 0.4271], ["O", "3b", 0, 0, 0.5], ["O", "18f", 0.0072, 0.3902, 0.07]]}}, "values": {"formation_energy_eV_per_atom": -2.432, "energy_above_hull_meV_per_atom": 45, "cohesive_energy_eV_per_atom": 5.24, "band_gap_eV": 3.86, "gap_is_direct": false, "least_direct_gap_eV": 3.92, "density_g_per_cm3": 5.63, "volume_Å3_per_atom": 17.74, "magnetic_order": "none", "formation_energy_with_spin_orbit_eV_per_atom": -2.371, "band_gap_with_spin_orbit_eV": 3.74, "least_direct_gap_with_spin_orbit_eV": 3.78, "dimensions_of_bonding": 3, "is_polar": false, "nearest_neighbours_Å": {"Al–O": 1.74, "Bi–O": 2.07, "Ba–O": 2.75}, "neighbours": {"Ba": "6 O at 2.75 Å [BaO₆ trigonal prism]", "Bi": "3 O at 2.07 Å [BiO₃ trigonal pyramid]", "Al": "4 O (1 at 1.74 and 3 at 1.76 Å) [AlO₄ tetrahedron]", "O1": "2 Al at 1.74 Å (180° apart)", "O2": "1 Al at 1.76 Å, 1 Bi at 2.07 Å (Al–O–Bi 115°) and 1 Ba at 2.75 Å"}, "shortest_distances_of_other_pairs_Å": {"Bi–Al": 3.23, "Al–Al": 3.48, "Ba–Al": 3.93}, "lowest_mixture_of_other_formulas": [{"formula": "Ba6Bi2Al12O27", "space_group": "R3", "share_of_atoms": 0.653, "formation_energy_eV_per_atom": -3.112, "structure_is_by_analogy": true}, {"formula": "Bi2O3", "space_group": "P2_1/c", "share_of_atoms": 0.347, "formation_energy_eV_per_atom": -1.284, "structure_is_from": "the Materials Project"}], "energy_above_that_mixture_meV_per_atom": 45}, "notes_on_the_results": {"notes": ["Through its 6 O, Ba shares corners with 6 Bi and 6 Al. Through its 3 O, Bi shares corners with 3 Ba and 3 Al. Through its 4 O, Al shares corners with 3 Ba, 3 Bi and 1 Al (Al–O–Al 180°).", "No moments survive from a start with parallel spins.", "The band gap is indirect, from Γ to a point near k = (0.34, 0.34, 0). The least direct gap lies at a point near k = (0.33, 0.34, 0.07). Here k is in the reciprocal axes of the conventional cell.", "Without spin–orbit coupling, a wide gap in r²SCAN of an oxide of Bi is typically within about 10% of the measured edge of absorption."]}, "run_times": {"relaxation_and_ground_state": ["The learned potential PET-MAD, first guess at the structure, which DFT may not use (12 atoms): 12 s on 4 vCPUs (AMD EPYC).", "r²SCAN single point, 3 runs (12 atoms): from 8 s (36 k-points) to 15 s (196 k-points) on 4 vCPUs (AMD EPYC), summing to 38 s.", "r²SCAN relaxation (12 atoms, 49 k-points, 5 steps): 11 s on 4 vCPUs (AMD EPYC).", "r²SCAN single point with band energies, 3 runs (12 atoms, 49 k-points): from 12 s (bands at 26 k-points) to 17 s (bands at 36 k-points) on 4 vCPUs (AMD EPYC), summing to 42 s.", "r²SCAN+SOC single point with band energies, 2 runs (12 atoms, 36 k-points): 10 s (bands at 12 k-points) and 14 s (with a search for the band edges over many further k-points) on 16 vCPUs (AMD EPYC).", "Together these used 13 vCPU-minutes."]}}